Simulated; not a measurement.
{"material": "amorphous C₆₃Si₃₇ at 2.143 g/cm³", "family": "covalent amorphous films", "design": {"base": "C", "second": "Si", "second_percent": 37, "third": null, "third_percent": 0, "fourth": null, "fourth_percent": 0, "packing": 79}, "nominal_atomic_percent": {"C": 63.0, "Si": 37.0}, "method": "One cell of this glass, which learned potentials quenched from the melt and DFT then relaxed. One cell's values scatter about the glass's. Springs hindered gas molecules from forming while it was hot, and where there is Si they also hinder any O from bonding to C or H. The density is an input. So fast a quench leaves far more dangling bonds than a real film has, and the composition may really crystallise or unmix. VASP then calculated the cells in r²SCAN+rVV10 at one k-point, without spin. A cell counts as relaxed if no force is over 0.15 eV/Å. A learned potential proposes how the ions follow a strain or a field, and directions in which it slides are pinned. That can leave one cell's modulus a fifth too high. The moduli are Voigt's averages, an upper bound. Neighbours are counted within 0.4 Å of the sum of their covalent radii but not across four-membered rings, and their means are over the atoms other than hydrogen. The mean bond length averages each kind of bond's median, and leaves out bonds to hydrogen. The formation energy is from the elements' crystals and molecules, whose runs had their own cutoff and k-meshes, with no correction. The electrons' responses are plain r²SCAN's. The spectrum is of independent electrons on a finer mesh, with the empty bands raised by HSE06's shift. The index is at 633 nm, from ε∞ in a finite field, with that spectrum's dispersion. A defect's absorption can pull a cell's index below √ε∞.", "check_against_measurements": {"summary": "Against measurements on deposited films, at their measured densities, this method's mean error, and its root-mean-square error in a change, were: Young's modulus 15% high and 31% (9 cases, and 4 with no value); index 31% high and 76% (10 cases, and 7 with no value); dielectric constant κ 4% low and 23% (13 cases, and 1 with no value). Over amorphous materials of all sorts, they were 1% high and 2% for 50 bond lengths, and 1% high and 13% for 53 coordination numbers. The index did no better than predicting no change. No formation energy or thermal conductivity was compared.", "properties": {"Young's modulus": {"bar": "missed, with an error in a change of 31%, against a bar of 22% and 143% for predicting no change", "least_change_taken_as_resolved": "37%"}, "dielectric constant κ": {"bar": "missed, with an error in a change of 23%, against a bar of 15% and 40% for predicting no change", "least_change_taken_as_resolved": "27%"}, "mean bond length": {"bar": "missed, with an error in a change of 2.7% among films, against a bar of 2% and 22% for predicting no change", "least_change_taken_as_resolved": "4%"}, "mean coordination number": {"bar": "missed, with an error in a change of 13% (15% among films), against a bar of 10% and 69% for predicting no change", "least_change_taken_as_resolved": "17%"}}, "failed": {"refractive index": "an error in a change of 76%, against a bar of 3.5% and 18% for predicting no change"}}, "atoms_in_the_cell": {"C": 63, "Si": 37}, "density_g_per_cm3": 2.143, "youngs_modulus_gpa": 155.753, "mean_coordination": 3.56, "mean_bond_length_angstrom": 1.828, "formation_energy_ev_per_atom": 0.497, "pressure_gpa": -2.807, "bulk_modulus_gpa": 99.42, "shear_modulus_gpa": 62.859, "hse06_gap_between_levels_at_gamma_ev": 0.28, "failures": ["It gave no response to a field. Its gap in r²SCAN is under 0.25 eV, which is too narrow for a finite field."], "structure_from_the_learned_potential": {"cubic_cell_side_angstrom": 11.164, "positions_angstrom": {"C": [[3.08, 7.208, 1.698], [8.147, 8.372, 10.669], [0.791, 7.922, 6.14], [0.944, 1.184, 2.428], [4.374, 1.608, 5.409], [2.426, 8.522, 10.054], [3.786, 0.269, 5.442], [9.44, 2.791, 2.888], [10.487, 6.163, 7.068], [10.778, 3.872, 9.337], [6.784, 1.792, 3.45], [9.658, 10.195, 10.273], [10.973, 6.907, 5.947], [1.073, 8.084, 9.91], [7.118, 1.126, 2.197], [2.063, 2.078, 8.869], [10.603, 6.478, 4.643], [5.39, 6.468, 8.871], [3.248, 3.497, 11.11], [0.759, 8.378, 3.749], [2.997, 9.617, 6.567], [5.16, 6.309, 6.151], [9.855, 5.2, 4.445], [0.446, 3.965, 1.25], [9.005, 4.759, 5.612], [11.153, 7.215, 3.582], [3.079, 2.605, 8.142], [4.56, 1.422, 10.53], [5.738, 0.532, 10.91], [6.493, 5.743, 10.967], [5.41, 5.389, 5.119], [2.089, 6.282, 1.494], [5.361, 5.868, 7.525], [5.779, 4.554, 7.641], [4.194, 1.088, 2.3], [10.467, 5.404, 9.4], [10.94, 6.418, 8.399], [3.2, 8.761, 8.879], [7.971, 3.795, 5.451], [10.603, 5.164, 1.41], [9.28, 2.022, 0.067], [2.848, 10.808, 4.56], [0.682, 7.507, 8.613], [4.676, 8.911, 8.907], [1.28, 8.721, 5.029], [3.988, 10.662, 6.618], [5.914, 5.408, 9.778], [5.847, 1.072, 7.392], [2.52, 8.832, 7.635], [4.933, 5.647, 3.754], [6.868, 1.255, 8.395], [1.301, 8.106, 7.466], [8.329, 9.811, 10.235], [2.309, 9.697, 5.307], [9.485, 5.166, 6.874], [9.278, 7.636, 10.949], [5.014, 10.976, 7.54], [5.487, 1.967, 6.318], [5.901, 4.102, 9.048], [5.362, 7.744, 9.406], [5.406, 10.058, 8.55], [2.08, 10.173, 1.448], [7.965, 2.844, 10.897]], "Si": [[5.632, 11.164, 1.592], [4.412, 2.504, 0.993], [6.241, 3.746, 6.067], [3.699, 6.753, 5.108], [2.845, 2.657, 6.264], [9.893, 0.672, 5.145], [0.282, 3.996, 4.748], [7.803, 4.668, 0.55], [6.594, 2.008, 0.594], [1.122, 0.513, 0.625], [4.498, 7.226, 2.863], [9.213, 4.63, 2.628], [0.348, 6.653, 1.875], [0.402, 2.072, 6.104], [9.664, 5.843, 11.021], [8.281, 2.395, 4.341], [0.188, 2.828, 2.761], [10.358, 0.746, 10.233], [6.783, 10.897, 9.547], [3.797, 4.214, 3.236], [6.444, 7.641, 10.955], [2.63, 1.689, 10.594], [2.298, 4.474, 1.195], [7.389, 2.911, 9.094], [10.852, 3.057, 10.985], [0.577, 9.323, 2.092], [4.366, 3.039, 9.51], [8.994, 1.334, 1.818], [4.95, 2.116, 3.676], [2.437, 4.692, 5.138], [0.244, 2.26, 8.493], [3.137, 8.827, 0.688], [9.145, 4.311, 8.447], [5.386, 8.892, 1.492], [10.618, 0.056, 2.94], [10.757, 8.711, 10.949], [2.574, 0.246, 2.804]]}}, "structure_relaxed_by_dft": {"cubic_cell_side_angstrom": 11.164, "positions_angstrom": {"C": [[3.102, 7.221, 1.72], [8.191, 8.354, 10.646], [0.787, 7.936, 6.146], [0.945, 1.192, 2.436], [4.349, 1.644, 5.414], [2.462, 8.511, 10.054], [3.77, 0.299, 5.442], [9.43, 2.809, 2.887], [10.466, 6.198, 7.08], [10.727, 3.852, 9.316], [6.83, 1.743, 3.493], [9.708, 10.181, 10.235], [10.934, 6.947, 5.959], [1.106, 8.068, 9.917], [7.126, 1.085, 2.25], [2.036, 2.066, 8.833], [10.551, 6.52, 4.657], [5.387, 6.481, 8.872], [3.255, 3.474, 11.052], [0.736, 8.401, 3.754], [2.994, 9.636, 6.568], [5.137, 6.305, 6.145], [9.826, 5.218, 4.452], [0.462, 3.937, 1.216], [9.015, 4.745, 5.638], [11.109, 7.238, 3.587], [3.058, 2.614, 8.11], [4.578, 1.428, 10.517], [5.762, 0.516, 10.932], [6.475, 5.748, 10.984], [5.442, 5.393, 5.107], [2.102, 6.277, 1.473], [5.358, 5.887, 7.531], [5.776, 4.572, 7.642], [4.192, 1.082, 2.302], [10.444, 5.42, 9.399], [10.942, 6.423, 8.396], [3.228, 8.761, 8.874], [8.001, 3.74, 5.49], [10.601, 5.123, 1.434], [9.251, 2.015, 0.083], [2.83, 10.827, 4.562], [0.7, 7.506, 8.621], [4.71, 8.927, 8.892], [1.274, 8.726, 5.031], [3.982, 10.69, 6.617], [5.901, 5.418, 9.78], [5.861, 1.092, 7.375], [2.528, 8.847, 7.635], [4.985, 5.653, 3.75], [6.888, 1.266, 8.395], [1.317, 8.1, 7.468], [8.384, 9.795, 10.188], [2.304, 9.708, 5.308], [9.46, 5.186, 6.895], [9.312, 7.628, 10.988], [5.018, 11.003, 7.528], [5.49, 1.982, 6.32], [5.884, 4.105, 9.044], [5.386, 7.766, 9.409], [5.419, 10.083, 8.544], [2.045, 10.172, 1.445], [7.927, 2.862, 10.93]], "Si": [[5.62, 11.15, 1.6], [4.395, 2.502, 0.989], [6.258, 3.741, 6.063], [3.684, 6.741, 5.101], [2.807, 2.688, 6.243], [9.848, 0.457, 5.286], [0.285, 4.017, 4.697], [7.785, 4.673, 0.558], [6.564, 2.007, 0.612], [1.129, 0.534, 0.645], [4.508, 7.245, 2.877], [9.182, 4.638, 2.647], [0.39, 6.552, 1.962], [0.334, 2.083, 6.034], [9.662, 5.821, 11.041], [8.381, 2.32, 4.397], [0.185, 2.842, 2.743], [10.345, 0.766, 10.218], [6.817, 10.923, 9.532], [3.863, 4.21, 3.161], [6.479, 7.643, 10.933], [2.658, 1.668, 10.554], [2.304, 4.483, 1.125], [7.376, 2.906, 9.106], [10.777, 3.086, 10.973], [0.52, 9.35, 2.14], [4.362, 3.022, 9.473], [9.011, 1.339, 1.84], [4.971, 2.079, 3.692], [2.461, 4.671, 5.018], [0.223, 2.275, 8.426], [3.126, 8.833, 0.699], [9.107, 4.33, 8.454], [5.406, 8.865, 1.465], [10.605, 0.083, 3.012], [10.81, 8.712, 10.978], [2.568, 0.256, 2.813]]}}, "run_times": ["melt and quenches on learned NEPs in LAMMPS, and an anneal on PET-MAD-S 1.6, 6 runs (100 atoms): 3,396 to 5,727 s each on 4 vCPUs (AMD EPYC, Intel Xeon).", "r²SCAN+rVV10 relaxation in VASP, 6 runs (100 atoms): 407 to 624 s each on 16 vCPUs (AMD EPYC, Intel Xeon).", "r²SCAN response to a field in VASP, with no result, 3 runs: 56 to 87 s each on 16 vCPUs (AMD EPYC).", "r²SCAN+rVV10 elastic constants in VASP, 6 runs (100 atoms): 650 to 1,578 s each on 16 vCPUs (AMD EPYC).", "HSE06 levels in VASP, 4 runs (100 atoms): 55 to 149 s each on 16 vCPUs (AMD EPYC, Intel Xeon).", "r²SCAN optical spectrum in VASP, 4 runs (100 atoms): 337 to 617 s each on 16 vCPUs (AMD EPYC).", "r²SCAN response to a field in VASP (100 atoms): 3,141 s on 16 vCPUs (AMD EPYC).", "a step, with no result, 2 runs: 707 to 13,101 s each on 16 vCPUs (AMD EPYC)."]}